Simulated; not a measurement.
{"formula": "KNaReH9", "space_group": "Pnma", "property": "lattice thermal conductivity", "of": {"temperature_K": 300}, "method": {"name": "the phonons' Boltzmann equation with three-phonon, four-phonon and isotope scattering, and wave-like tunnelling between branches, on forces from r²SCAN", "program": "The DFT code, phono3py 4.13 and FourPhonon 1.3, with our own scripts for the force constants", "known_error": "In our test of r²SCAN near 300 K on 7 crystals with such strongly damped phonons, it was typically a factor of 1.4 from the measured value, and mostly too low. None of those was a metal or a magnet, or held hydrogen."}, "notes": ["The crystal is taken as perfectly ordered, and any mixing of its elements on one kind of site, as in a solid solution, would usually lower the conductivity, and greatly if their masses differ widely.", "The conductivity is a mean over directions, for the perfect lattice as it is at 0 K, whether or not that survives to this temperature.", "The force constants were fitted to the forces in 36 randomly displaced supercells, with Born charges found by perturbation theory with r²SCAN.", "The strongest bonds set the cubic forces' share, which says little of a loosely held atom.", "The carriers' medians are weighted by the heat that each mode carries, and that of the free path needn't be the product of the other two. These medians follow whichever modes still carry the heat, so more scattering can raise them.", "Branches are counted from the lowest at each wavevector.", "The phonons' mesh has 105 wavevectors, and a listed mode's share of the heat is that of all its equivalent wavevectors together. The modes nearest Γ also stand for the longer waves that the mesh misses, so their shares, and those of the lowest frequencies, depend on the mesh.", "Tunnelling between branches is in the conductivity, and is left out of the shares of the heat and of the medians.", "Hydrogen's zero-point motion is large, and its effect on the force constants is left out. In our test, r²SCAN gave LiH 1.5 times its measured conductivity, and NaH 3 times a pressed pellet's.", "Wavevectors q are in the reciprocal axes of the conventional cell.", "The values leave out spin–orbit coupling.", "The remaining notes are on the crystal's structure and ground state.", "The gap in r²SCAN is typically 20 to 30% too narrow, by our tests.", "With spin–orbit coupling a gap in r²SCAN is usually too narrow, so it needn't be nearer the real one than the gap without."], "caution": "Some of these results are doubtful; see the notes after them.", "values": {"conductivity_W_per_m_K": 2.1, "conductivity_by_axis_W_per_m_K": {"a": 2.2, "b": 2.2, "c": 2.0}, "isotopically_pure_conductivity_W_per_m_K": 2.1, "conductivity_in_100_nm_grains_W_per_m_K": 1.7, "conductivity_by_axis_within_one_100_nm_grain_W_per_m_K": {"a": 1.6, "b": 1.8, "c": 1.6}, "frequency_below_which_heat_is_carried_in_100_nm_grains_cm-1": {"50%": 42, "90%": 73}, "percent_of_heat_by_the_lowest_three_branches_in_100_nm_grains": 59, "lattice_thermal_diffusivity_mm2_per_s": 1.2, "isochoric_heat_capacity_MJ_per_m3_K": 1.78, "heat_carriers": {"median_free_path_nm": 22, "median_speed_km_per_s": 1.8, "median_lifetime_ps": 13, "percent_of_heat_capacity_that_carries_half_the_heat": 1.3}, "frequency_below_which_heat_is_carried_cm-1": {"50%": 38, "90%": 71}, "percent_of_heat_by_frequency_cm-1": {"0 to 30": 38, "30 to 40": 19, "40 to 50": 12, "50 to 60": 13, "60 to 70": 7, "70 to 80": 6, "over 80": 5}, "percent_of_heat_by_branch": {"1": 27, "2": 19, "3": 20, "4": 6, "5": 7, "6": 3, "7 to 144": 17}, "modes_that_carry_the_most_heat": [{"branch": 3, "at": "q = (1/5, 0, 0)", "equivalent_wavevectors": 2, "frequency_cm-1": 25, "speed_km_per_s": 3.3, "lifetime_ps": 54, "percent_of_heat": 6.9}, {"branch": 3, "at": "q = (0, 1/7, 0)", "equivalent_wavevectors": 2, "frequency_cm-1": 29, "speed_km_per_s": 3.1, "lifetime_ps": 27, "percent_of_heat": 4.1}, {"branch": 1, "at": "q = (1/5, 1/7, 0)", "equivalent_wavevectors": 4, "frequency_cm-1": 22, "speed_km_per_s": 1.9, "lifetime_ps": 34, "percent_of_heat": 3.1}, {"branch": 3, "at": "q = (1/5, 1/7, 0)", "equivalent_wavevectors": 4, "frequency_cm-1": 38, "speed_km_per_s": 3.1, "lifetime_ps": 13, "percent_of_heat": 3.1}, {"branch": 2, "at": "q = (1/5, 1/7, 1/3)", "equivalent_wavevectors": 8, "frequency_cm-1": 31, "speed_km_per_s": 1.9, "lifetime_ps": 14, "percent_of_heat": 2.9}, {"branch": 5, "at": "q = (1/5, 1/7, 1/3)", "equivalent_wavevectors": 8, "frequency_cm-1": 52, "speed_km_per_s": 2.5, "lifetime_ps": 7.9, "percent_of_heat": 2.7}, {"branch": 1, "at": "q = (1/5, 0, 1/3)", "equivalent_wavevectors": 4, "frequency_cm-1": 23, "speed_km_per_s": 1.7, "lifetime_ps": 28, "percent_of_heat": 2.6}, {"branch": 1, "at": "q = (0, 1/7, 1/3)", "equivalent_wavevectors": 4, "frequency_cm-1": 26, "speed_km_per_s": 1.8, "lifetime_ps": 25, "percent_of_heat": 2.6}], "heat_capacity_weighted_anharmonic_linewidth_percent_of_frequency": 7.8, "that_linewidth_without_four_phonon_scattering_percent": 3.0, "cubic_forces_at_classical_thermal_displacements_percent_of_harmonic": 15, "four_phonon_percent_of_heat_carrying_phonons_scattering": 9, "tunnelling_percent_of_conductivity": 16}, "structure": {"cell": {"a": 9.122, "b": 5.386, "c": 10.078}, "sites": [["K", "4c", 0.0313, 0.25, 0.1734], ["Na", "4c", 0.1337, 0.25, 0.5748], ["Re", "4c", 0.2698, 0.25, 0.8826], ["H", "4c", 0.088, 0.25, 0.8667], ["H", "4c", 0.3383, 0.25, 0.0372], ["H", "4c", 0.3752, 0.25, 0.7484], ["H", "8d", 0.0973, 0.5299, 0.394], ["H", "8d", 0.1909, 0.0212, 0.9737], ["H", "8d", 0.2172, 0.0283, 0.7732]], "relaxed_in": "r²SCAN", "starting_structure": "a calculated one from the Materials Project"}, "ground_state": {"method": "r²SCAN", "program": "dft", "energy_above_hull_meV_per_atom": 0, "magnetic_order": "none"}, "notes_on_the_results": {"notes": ["The conductivity would be 9% higher without four-phonon scattering, and unchanged in the relaxation-time approximation.", "Our own correction for the longest sound waves, which phono3py's mesh samples poorly, gives 15% of the conductivity.", "The grains' walls are taken to scatter every phonon. The conductivity in grains includes 0.33 W/(m K) of tunnelling, which was calculated again with the walls' scattering added to the modes' widths. The values by axis within one grain include tunnelling.", "Tunnelling isn't calculated again for the mean values without four-phonon scattering and with one isotope of each element, but is held at 0.33 W/(m K).", "By the fitted force constants, the lowest optical mode at Γ is 48 cm⁻¹, moving the atoms mostly along c, with 81% of its kinetic energy on Re and 10% on K; and the lowest mode of the waves that double the cell, at q = (0, 0, 1/2), is 30 cm⁻¹, moving the atoms mostly along a, with 72% of its kinetic energy on Re and 16% on K. Under 40 cm⁻¹ the fit can be off by tens of cm⁻¹, and can hide a weak instability. A mode can be low because its atoms are heavy, so these shares needn't show which atom is held most loosely.", "At 300 K its phonons are strongly damped. Heat then also shifts their frequencies, which is left out, and can change the value by a third or more.", "The widths and the four-phonon share may be too high, and the conductivity too low, since the crystal has stiff bonds, with phonons up to 2093 cm⁻¹, and where such bonds swing, as in a molecular ion, this method can overstate four-phonon scattering.", "A separate calculation of its harmonic spectrum, by frozen waves, found no imaginary mode at its own wavevectors."]}, "run_times": {"this_property": ["Drawing of randomly displaced supercells: 5 s on 4 vCPUs (AMD EPYC).", "r²SCAN single point, 40 runs: from 12 s (144 atoms, 6 k-points) to 50 s (240 atoms, 2×2×2 k-mesh) on 16 vCPUs (AMD EPYC), summing to 15 min.", "r²SCAN DFPT permittivity and Born charges with their ground state (48 atoms, 24 k-points, further k-points of its own for the field's response): 16 s on 16 vCPUs (AMD EPYC).", "phono3py and FourPhonon, phonon Boltzmann transport with three-phonon scattering and randomly sampled four-phonon processes, after a fit of force constants to given forces (48 atoms, 105 three-phonon q-points): 15 min on 16 vCPUs (Intel Xeon).", "Together these used 8.1 vCPU-hours."]}}